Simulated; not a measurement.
{"formula": "SrNi2F6", "space_group": "P-31m", "property": "surface energy and band edges", "of": {"face": "(1 0 -1 0)", "termination": "half a plane of SrF2, with Ni at 1.52 Å beneath it as cut"}, "method": {"name": "r²SCAN+U (U = 2.4 eV on Ni) on a slab, with HSE06 for the band edges that are marked so", "program": "dft", "known_error": "Magnets with a gap are untested, and on ten faces of other crystals ionisation energies were on average 0.8 eV too low in r²SCAN and 0.4 eV off in HSE06, and up to 1.7 and 1.1 too low. No slab in those tests had a U."}, "notes": ["The slab was started in the crystal's magnetic order, and no other was tried at the face.", "The band edges are the crystal's own, and leave out the face's states in the gap.", "The moments are sizes, for each element's outermost atoms, however deep those lie. Each is within a sphere whose radius is about 0.4 of its atom's shortest bond, so a change in that bond at the face changes the value by that alone.", "The cut leaves half of one plane on each side, and a face that ends in a whole plane can have very different values.", "The cut breaks 7.3 Ni–F (2.01 Å) and 7.3 Sr–F (2.43 Å) bonds per nm², for the two new faces together.", "With a U, the d or f electrons at a face may have several states, and no other was sought.", "The slab is bare and stoichiometric. A learned potential (PET-OMat) chose its cut and starting positions, from which r²SCAN+U relaxed it, with its middle held. A reconstruction may have been missed.", "The remaining notes are on the crystal's structure and ground state.", "In our tests on five chlorides and bromides, the gap in r²SCAN with a U was up to 1.5 eV too narrow. We have tested no fluoride, whose gap may be several eV too narrow.", "r²SCAN+U can choose the wrong magnetic order, or give one to a crystal that really has none."], "caution": "The crystal's structure or ground state is in some doubt; see the notes after the results.", "values": {"surface_energy_J_per_m2": 0.84, "ionisation_energy_eV": 7.08, "electron_affinity_eV": 1.85, "ionisation_energy_hse06_eV": 7.65, "electron_affinity_hse06_eV": 1.31, "gap_at_face_eV": 4.34, "filled_surface_states_above_valence_top_eV": 0.27, "empty_surface_states_below_conduction_bottom_eV": 0.63, "tensile_surface_stress_averaged_over_directions_N_per_m": 0.0, "outer_atoms_move_out_from_slab_middle_A": {"F": -0.03, "Sr": -0.4}, "moment_within_spheres_of_topmost_atoms_μB": {"Ni": 1.71}, "their_moment_within_spheres_in_the_crystal_μB": {"Ni": 1.75}}, "structure": {"cell": {"a": 5.247, "c": 5.24}, "sites": [["Sr", "1a", 0, 0, 0], ["Ni", "2d", "1/3", "2/3", 0.5], ["F", "6k", 0.3637, 0, 0.2884]], "relaxed_in": "r²SCAN+U (U = 2.4 eV on Ni)", "starting_structure": "a calculated one from the Alexandria database", "slab": {"atoms": 90, "thickness_A": 22.7, "surface_cell": {"a": 5.25, "b": 10.48, "gamma": 90.0}}}, "ground_state": {"method": "r²SCAN+U", "program": "dft", "energy_above_hull_meV_per_atom": 14, "magnetic_order": "ferromagnetic", "kind_of_order_is_decided_in_this_method": false}, "notes_on_the_results": {"notes": ["Another cut of this face gives 0.88 J/m², as the mean of its two sides.", "The remaining notes are on the crystal's structure and ground state.", "The magnetic order is undecided, since the lowest states are too close to rank with confidence.", "The gap depends on the order: in r²SCAN+U and on the same k-points, another state, with opposed spins and no net moment, has a gap that is 0.07 eV wider."]}, "run_times": {"this_property": ["The learned potential PET-OMat, first guess at the structure, which DFT may not use (9 atoms): 8 s on 4 vCPUs (Intel Xeon).", "The learned potential PET-OMat, screening and relaxations of candidate slabs, 3 runs (at most 96 atoms): from 66 s (1 face) to 5.6 min (12 faces) on 16 vCPUs, summing to 7.9 min.", "r²SCAN+U relaxation in a fixed cell, 8 runs (spin-polarised, cell with vacuum): from 26 s (27 atoms, 16 k-points, 4 steps) to 1.9 min (90 atoms, 8 k-points, 3 steps) on 16 vCPUs (Intel Xeon), summing to 9.1 min.", "r²SCAN+U single point, 12 runs (spin-polarised, cell with vacuum): from 19 s (27 atoms, 6 k-points) to 2.8 min (90 atoms, 8 k-points) on 16 vCPUs (Intel Xeon), summing to 11 min.", "r²SCAN+U single point, 5 runs (spin-polarised): from 17 s (9 atoms, 96 k-points) to 42 s (18 atoms, 48 k-points) on 4 vCPUs (Intel Xeon), summing to 2.4 min.", "r²SCAN+U single point with band energies, 4 runs (spin-polarised, cell with vacuum): from 1.9 min (54 atoms, 12 k-points, bands at 18 k-points) to 5.7 min (90 atoms, 8 k-points, bands at 22 k-points) on 16 vCPUs (Intel Xeon), summing to 13 min.", "r²SCAN+U single point with band energies (9 atoms, 4×4×4 k-mesh, bands at 1 k-point, spin-polarised): 10 s on 4 vCPUs (Intel Xeon).", "HSE06 single point with band energies (9 atoms, 4×4×4 k-mesh, bands at 3 k-points, spin-polarised): 32 s on 16 vCPUs (AMD EPYC).", "HSE06 single point, 4 runs (spin-polarised, cell with vacuum): from 2.1 min (27 atoms, 9 k-points) to 5.3 min (54 atoms, 6 k-points) on 16 vCPUs (Intel Xeon), summing to 14 min.", "Together these used 15 vCPU-hours.", "These runs were for 4 cuts of its faces together."]}}